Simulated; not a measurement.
{"formula": "Co(NO3)2·2H2O", "space_group": "P2_1/c", "property": "band gap and magnetic moments under pressure", "method": {"name": "r²SCAN+U+rVV10 (U = 2.3 eV on Co), from cells of slightly less and more volume with the shape and atoms relaxed, at 0 K", "program": "dft", "known_error": "In our tests of r²SCAN on nine mostly stiff crystals without moments, the gap's dE/d ln V was on average 1.0 eV from the measured one and its dE/dP 7 meV per GPa, though a soft crystal's error per GPa can be many times that, and those tests say nothing of a magnet's slopes."}, "notes": ["Its molecules, chains or layers are only weakly bound to one another, so the modulus, and any slope per GPa, is rough.", "The remaining notes are on the crystal's structure and ground state.", "In our tests on oxides, the gap in r²SCAN with a U missed measured ones by 0.5 eV on average, and was about as often too wide as too narrow.", "r²SCAN+U+rVV10 can choose the wrong magnetic order, or give one to a crystal that really has none."], "structure": {"cell": {"a": 5.59, "b": 8.491, "c": 7.953, "beta": 132.28}, "sites": [["Co", "2a", 0, 0, 0], ["N", "4e", 0.0843, 0.1999, 0.3475], ["H", "4e", 0.3705, -0.0128, 0.7788], ["H", "4e", 0.4648, 0.6112, 0.1677], ["O", "4e", 0.0418, 0.5728, 0.267], ["O", "4e", 0.0493, 0.7387, 0.5894], ["O", "4e", 0.3232, 0.242, 0.8939], ["O", "4e", 0.4909, 0.0119, 0.2552]], "relaxed_in": "r²SCAN+U+rVV10 (U = 2.3 eV on Co)", "starting_structure": "a calculated one from the Materials Project"}, "values": {"gap_slope_with_pressure_meV_per_GPa": -58.1, "gap_slope_with_log_volume_eV": 1.6, "least_direct_gap_slope_with_log_volume_eV": 1.41, "log_moment_slope_with_log_volume": 0.01, "hydrostatic_bulk_modulus_GPa": 27.5}, "ground_state": {"method": "r²SCAN+U+rVV10", "program": "dft", "energy_above_hull_meV_per_atom": 0, "band_gap_eV": 3.31, "magnetic_order": "antiferromagnetic"}, "notes_on_the_results": {"notes": ["With 2% less and more volume (steps of 0.02 in ln V), and the shape and atoms relaxed, in the same magnetic order, the pressure changes by +0.61 and −0.49 GPa, which is a bulk modulus of 27.5 GPa. Each 1% of volume changes a by 0.28%, b by 0.36% and c by 0.11%, and the angles too.", "The r²SCAN+U+rVV10 gap changes by −34 meV when squeezed and by +30 meV when stretched, so dE/d ln V is 1.60 eV and dE/dP is −58.1 meV per GPa.", "The least direct gap changes by −30 meV when squeezed and by +26 meV when stretched, so its dE/d ln V is 1.41 eV and its dE/dP is −51.2 meV per GPa.", "The integral of the spin density's size, which is 0.20 μB per atom, changes by −0.02% when squeezed and by +0.02% when stretched, so d ln m/d ln V is 0.01."]}, "run_times": {"this_property": ["r²SCAN+U+rVV10 relaxation in a fixed cell, 7 runs (30 atoms, 150 k-points, spin-polarised): from 48 s (3 steps) to 2.1 min (7 steps) on 16 vCPUs, summing to 12 min.", "r²SCAN+U+rVV10 single point with band energies, 3 runs (30 atoms, 150 k-points, bands at 83 k-points, spin-polarised): 38 to 45 s each on 16 vCPUs (AMD EPYC), summing to 2.0 min.", "Together these used 3.7 vCPU-hours."]}}